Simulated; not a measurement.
{"formula": "Au3Sb2", "space_group": "P-3m1", "property": "plasma frequency and Fermi velocity", "method": {"name": "r²SCAN", "program": "The DFT code and BoltzTraP2 26.3.1", "known_error": "In our tests on 28 metals, its plasma frequencies missed the measured ones by 13% in the median and were mostly too high, most of all in the magnets Fe and FeSn, at 1.7 and 2.6 times the measured."}, "notes": ["BoltzTraP2 interpolated the bands from 556 irreducible k-points. The sums over the Fermi surface are at 300 K, without spin–orbit coupling. The plasma frequency is Drude's, unscreened. All electrons are taken to have one mean free path λ, which isn't calculated. Correlations that make electrons heavier are left out."], "values": {"plasma_frequency_eV": 6.74, "rms_fermi_velocity_1e5_m_per_s": 9.12, "resistivity_times_mean_free_path_1e-16_ohm_m2": 10.3, "lowest_plasma_frequency_eV": 6.03, "highest_plasma_frequency_eV": 7.08, "resistivity_times_mean_free_path_along_best_axis_1e-16_ohm_m2": 9.58, "resistivity_times_mean_free_path_along_worst_axis_1e-16_ohm_m2": 12.1}, "structure": {"cell": {"a": 3.978, "c": 8.296}, "sites": [["Au", "1a", 0, 0, 0], ["Au", "2d", "1/3", "2/3", 0.4], ["Sb", "2d", "1/3", "2/3", 0.7927]], "relaxed_in": "r²SCAN", "starting_structure": "a calculated one from the Alexandria database"}, "ground_state": {"method": "r²SCAN", "program": "dft", "energy_above_hull_meV_per_atom": 79, "magnetic_order": "none"}, "notes_on_the_results": {"notes": ["The plasma frequency is 7.08 eV in the ab plane and 6.03 along c, with a root mean square of 6.74. On their own k-mesh, these sums have 0.48 states per eV and atom at the Fermi level.", "The resistivity times λ is 9.58 × 10⁻¹⁶ Ω m² in the ab plane and 12.1 along c, with a harmonic mean of 10.3.", "The remaining notes are on the crystal's structure and ground state.", "Another structure of this formula, one from Alexandria in space group Ibam, lies 23 meV per atom below the crystal."]}, "run_times": {"this_property": ["r²SCAN single point with band energies, 4 runs (5 atoms, 450 k-points): from 17 s to 42 s (both of those: bands at 320 k-points) on 4 vCPUs, summing to 1.9 min.", "r²SCAN single point with band energies (5 atoms, 450 k-points, bands at 556 k-points): 11 s on 16 vCPUs (Intel Xeon).", "BoltzTraP2, band interpolation and Boltzmann transport, 3 runs (5 atoms, 5 bands): from 11 s (100 irreducible k-points) to 14 s (556 irreducible k-points) on 4 vCPUs (AMD EPYC), summing to 38 s.", "Together these used 13 vCPU-minutes."]}}